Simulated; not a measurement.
{"formula": "Ba3Pd4P4", "space_group": "C2/m", "property": "plasma frequency and Fermi velocity", "method": {"name": "r²SCAN", "program": "The DFT code and BoltzTraP2 26.3.1", "known_error": "In our tests on 28 metals, its plasma frequencies missed the measured ones by 13% in the median and were mostly too high, most of all in the magnets Fe and FeSn, at 1.7 and 2.6 times the measured."}, "notes": ["BoltzTraP2 interpolated the bands from 1826 irreducible k-points. The sums over the Fermi surface are at 300 K, without spin–orbit coupling. The plasma frequency is Drude's, unscreened. All electrons are taken to have one mean free path λ, which isn't calculated. Correlations that make electrons heavier are left out."], "structure": {"cell": {"a": 24.574, "b": 4.315, "c": 4.597, "beta": 100.5}, "sites": [["Ba", "2a", 0, 0, 0], ["Ba", "4i", 0.3529, 0, 0.8571], ["Pd", "4i", 0.0993, 0, 0.5994], ["Pd", "4i", 0.2505, 0, 0.2851], ["P", "4i", 0.2005, 0, 0.7107], ["P", "4i", 0.4523, 0, 0.4539]], "relaxed_in": "r²SCAN", "starting_structure": "a calculated one from the Alexandria database"}, "values": {"plasma_frequency_eV": 3.07, "rms_fermi_velocity_1e5_m_per_s": 3.92, "resistivity_times_mean_free_path_1e-16_ohm_m2": 21.9, "lowest_plasma_frequency_eV": 2.52, "highest_plasma_frequency_eV": 3.72, "resistivity_times_mean_free_path_along_best_axis_1e-16_ohm_m2": 16.0, "resistivity_times_mean_free_path_along_worst_axis_1e-16_ohm_m2": 32.2}, "ground_state": {"method": "r²SCAN", "program": "dft", "energy_above_hull_meV_per_atom": 52, "magnetic_order": "none"}, "notes_on_the_results": {"notes": ["The plasma frequency is 3.72 eV along b, 2.84 at 4° from the normal to the ab plane and 2.52 at 4° from a, with a root mean square of 3.07. On their own k-mesh, these sums have 0.51 states per eV and atom at the Fermi level.", "The resistivity times λ is 16.0 × 10⁻¹⁶ Ω m² along b, 23.3 at 4° from the normal to the ab plane and 32.2 at 4° from a, with a harmonic mean of 21.9.", "The remaining notes are on the crystal's structure and ground state.", "Another structure of this formula, one from OQMD in space group Pmmm, lies 24 meV per atom below the crystal."]}, "run_times": {"this_property": ["r²SCAN single point with band energies, 8 runs (11 atoms, 200 k-points): from 12 s (bands at 237 k-points) to 49 s (bands at 706 k-points) on 16 vCPUs, summing to 3.4 min.", "BoltzTraP2, band interpolation and Boltzmann transport, 4 runs (11 atoms, 5 bands): from 3 s (95 irreducible k-points) to 17 s (1,826 irreducible k-points) on 4 vCPUs (AMD EPYC), summing to 29 s.", "Together these used 57 vCPU-minutes."]}}